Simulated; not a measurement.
{"formula": "YbVO4", "space_group": "I4_1/amd", "property": "a calculation that gave no result", "of": "the electronic and static permittivities, Born charges and optical vibrations at Γ", "method": {"name": "the dielectric response, starting from the crystal as relaxed in r²SCAN+rVV10", "program": "our DFT code", "in_general": "Perturbation theory gives the electronic permittivity and, except in most magnets, the Born charges. Where it can't take the ground state's functional, another stands in. Harmonic vibrations give the ions' part. Against measurements, r²SCAN's electronic permittivity was typically 5% off (HSE06's 2%), at worst 31% high or 66% low, and the top frequency 3%. Across 120 crystals, r²SCAN's static permittivity was typically 4% off below 20, and 21% above. Our DFT code gives the electrons' response and force constants. A repeat uses VASP. Our own scripts take slopes where runs give only forces or Berry phases, impose symmetry and sum rules, find the modes, and apply Gonze and Lee's formulas."}, "notes": ["Its times may leave out other runs that it had begun."], "structure": {"origin_choice": 2, "cell": {"a": 7.01, "c": 6.222}, "sites": [["Yb", "4a", 0, 0.75, 0.125], ["V", "4b", 0, 0.25, 0.375], ["O", "16h", 0, 0.063, 0.2]], "relaxed_in": "r²SCAN+rVV10", "starting_structure": "a calculated one from the Materials Project"}, "notes_on_the_results": {"notes": ["The electrons did not reach self-consistency."]}, "run_times": {"this_calculation": ["Our DFT code, r²SCAN+rVV10 finite-difference Γ-point phonons with their ground state, with its SCF unconverged (24 atoms, 96 k-points, spin-polarised): 2.4 min on 16 vCPUs (AMD EPYC).", "Our DFT code, r²SCAN+rVV10 single point with Berry-phase polarisation, with its SCF unconverged, 5 runs (24 atoms, 196 k-points, spin-polarised): 2.9 to 12 min each on 16 vCPUs (AMD EPYC), summing to 42 min.", "Our DFT code, r²SCAN+rVV10 single point with Berry-phase polarisation (24 atoms, 196 k-points, spin-polarised): 4.0 min on 16 vCPUs (AMD EPYC).", "Together these used 13 vCPU-hours."]}}